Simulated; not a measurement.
{"formula": "CsLaGeI6", "space_group": "P312", "property": "relaxed structure and formation energy", "method": {"name": "r²SCAN+rVV10", "program": "our DFT code"}, "notes": ["A learned potential took the relaxation's first steps, and DFT finished it. No distortion of lower symmetry was looked for, except any that an order of spins or orbitals brings, so the crystal may be unstable against one.", "The values with spin–orbit coupling rest on a further run, with no atom moved. All the others leave it out. In our tests on six compounds, our DFT code and VASP differed by 0.01 eV per atom on average in the coupling's effect on the formation energy.", "The hull is built from a list of measured and predicted phases of these elements, in the same method. Most of those were relaxed by a learned potential and then loosely by DFT, which in a few left the potential's cell as it was.", "Our list of phases has no other structure of this formula, so none was compared.", "The gap of a halide in r²SCAN+rVV10 is typically 25 to 35% too narrow, by our tests.", "With spin–orbit coupling a gap in r²SCAN+rVV10 is usually too narrow, so it needn't be nearer the real one than the gap without."], "values": {"formation_energy_eV_per_atom": -1.232, "energy_above_hull_meV_per_atom": 74, "cohesive_energy_eV_per_atom": 3.21, "band_gap_eV": 3.03, "gap_is_direct": false, "least_direct_gap_eV": 3.05, "density_g_per_cm3": 4.16, "volume_Å3_per_atom": 49.05, "magnetic_order": "none", "formation_energy_with_spin_orbit_eV_per_atom": -1.218, "band_gap_with_spin_orbit_eV": 2.89, "least_direct_gap_with_spin_orbit_eV": 2.91, "dimensions_of_bonding": 3, "is_polar": false, "nearest_neighbours_Å": {"Ge–I": 3.01, "La–I": 3.17, "Cs–I": 3.75}, "neighbours": {"Cs": "6 I at 3.75 Å [CsI₆ octahedron]", "La": "6 I at 3.17 Å [LaI₆ octahedron, angles 80 to 100°]", "Ge": "6 I at 3.01 Å [GeI₆ octahedron, angles 85 to 100°]", "I": "1 Ge at 3.01 Å, 1 La at 3.17 Å and 1 Cs at 3.75 Å"}, "lowest_mixture_of_other_formulas": [{"formula": "CsGeI3", "space_group": "R3m", "share_of_atoms": 0.556, "formation_energy_eV_per_atom": -0.933, "structure_is_from": "the Materials Project"}, {"formula": "LaI3", "space_group": "Cmcm", "share_of_atoms": 0.444, "formation_energy_eV_per_atom": -1.773, "structure_is_from": "the Materials Project"}], "energy_above_that_mixture_meV_per_atom": 74}, "structure": {"cell": {"a": 8.039, "c": 7.888}, "sites": [["Cs", "1a", 0, 0, 0], ["La", "1d", "1/3", "2/3", 0.5], ["Ge", "1f", "2/3", "1/3", 0.5], ["I", "6l", 0.3902, 0.0155, 0.7286]], "relaxed_in": "r²SCAN+rVV10", "before_relaxation": {"source": "a calculated one from the Alexandria database", "space_group": "P312", "cell": {"a": 8.08, "c": 8.568}, "sites": [["Cs", "1a", 0, 0, 0], ["La", "1d", "1/3", "2/3", 0.5], ["Ge", "1f", "2/3", "1/3", 0.5], ["I", "6l", 0.3811, 0.0136, 0.709]]}}, "notes_on_the_results": {"notes": ["Through its 6 I, La shares edges with 3 Ge. Through its 6 I, Ge shares edges with 3 La. That count leaves out Cs.", "The formation energy is relative to bcc Cs, double hcp La, diamond Ge and solid I₂.", "No moments survive from a start with parallel spins.", "The band gap is indirect, from a point near k = (0.33, 0.33, 0.38) to a point near k = (0.33, 0.33, 0.24). At their nearest, the two edges' k-points lie 0.11 Å⁻¹ apart. The least direct gap lies at a point near k = (0.33, 0.33, 0.29). Here k is in the reciprocal axes of the conventional cell."], "on_the_method": {"known_error": "On compounds with a large volume per atom in our tests, it missed measured formation enthalpies by 0.06 eV per atom and volumes by 1.7% on average. Its competing phases and elements may have used any of our builds. Put on one zero, their energies agreed within 0.13 meV per atom in nine of ten, but about one magnetic run in fifty ended in another state."}}, "run_times": {"relaxation_and_ground_state": ["The learned potential PET-MAD, first guess at the structure, which DFT may not use (9 atoms): 10 s on 4 vCPUs (AMD EPYC).", "Our DFT code, r²SCAN+rVV10 single point, 2 runs (9 atoms, 3×3×3 k-mesh): 26 s and 45 s (spin-polarised) on 4 vCPUs (Intel Xeon).", "Our DFT code, r²SCAN+rVV10 relaxation, 2 runs (9 atoms, 3×3×3 k-mesh): 18 s (2 steps) and 59 s (9 steps) on 4 vCPUs (Intel Xeon).", "Our DFT code, r²SCAN+rVV10 relaxation (9 atoms, 5×5×5 k-mesh, 2 steps): 21 s on 16 vCPUs (Intel Xeon).", "Our DFT code, r²SCAN+rVV10 single point with band energies, 3 runs (9 atoms, 3×3×3 k-mesh): from 13 s (bands at 40 k-points) to 39 s (bands at 63 k-points) on 16 vCPUs (Intel Xeon), summing to 70 s.", "Our DFT code, r²SCAN+rVV10+SOC single point with band energies, 2 runs (9 atoms, 3×3×3 k-mesh): 16 s (bands at 13 k-points) and 35 s (with a search for the band edges over many further k-points) on 16 vCPUs (Intel Xeon).", "Together these used 48 vCPU-minutes."]}}